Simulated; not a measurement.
{"formula": "AgAuO2", "space_group": "P2_1/c", "property": "point defect", "of": {"defect": "S on O's site"}, "method": {"name": "r²SCAN supercell at one k-point, searched from several starting structures in PBEsol, corrected for its size, and set against HSE06's band edges", "program": "VASP 6.6.1, with our DFT code for the band edges and the permittivity, and pydefect 0.10.1 for the correction"}, "notes": ["Charges from +2 to −2 were calculated, in a supercell of 64 atoms whose images lie 10.3 Å apart. There, at one mean-value k-point, away from Γ, VASP relaxed 15 defect structures with PBEsol, and then, with r²SCAN, the best at each charge that the defect held. A relaxation stops, often at its first step in the second functional, once it is predicted to gain under 4 meV more in the first or 8 meV in the second, and that gain is counted. One that runs out of steps may have up to 50 meV left. The size correction (after Kumagai and Oba) uses a static permittivity of 8.6 to 17.8 by axis.", "An electron that might trap itself beside it wasn't sought. Only the nearest neighbours are listed, so longer bonds may be left out.", "The remaining notes are on the crystal's structure and ground state.", "r²SCAN puts Cu's and Ag's filled d levels too high, so such a compound's gap is typically 0.8 to 1.5 eV too narrow, and can close."], "caution": "Some of these results are doubtful; see the notes after them.", "structure": {"cell": {"a": 5.663, "b": 3.852, "c": 5.478, "beta": 104.6}, "sites": [["Ag", "2a", 0, 0, 0], ["Au", "2d", 0.5, 0, 0.5], ["O", "4e", 0.3021, 0.2062, 0.7202]], "relaxed_in": "r²SCAN", "starting_structure": "a calculated one from the Materials Project"}, "values": {"host_band_gap_eV": 1.81, "stable_charges": [0], "transition_levels": [], "formation_energy_with_fermi_level_at_valence_band_top_eV": {"0": 5.55}, "formation_energy_with_fermi_level_in_mid_gap_eV": 5.55, "growth_for_these_energies": {"chemical_potentials_from_elements_at_0_K_eV": {"S": -5.38, "O": -0.37}, "in_equilibrium_with": ["solid AgAu (structure by analogy)", "solid Ag₂Au₃ from OQMD", "solid Ag₃SO₄ from our own calculations"]}}, "ground_state": {"method": "r²SCAN", "program": "our DFT code", "energy_above_hull_meV_per_atom": 0, "magnetic_order": "none"}, "notes_on_the_results": {"notes": ["Aligned by the mean electrostatic potential, HSE06's valence-band top lies 0.76 eV below r²SCAN's, and its conduction-band bottom 0.30 eV above r²SCAN's, whose gap is 0.76 eV with the supercell's settings. These values leave out spin–orbit coupling, which widens the ground state's gap by 0.03 eV. Unless it is said below, a deep level stays put while those edges move, so its depth changes by that edge's shift.", "The defect is neutral at every Fermi level, with no level in the gap.", "At a charge of 0, it has 2 Au at 2.29 Å and 2 Ag at 2.31 to 2.69 Å, where O had 2 Au at 2.01 Å and 2 Ag at 2.15 to 2.69 Å, and lies 0.3 Å off the site.", "By these energies the crystal can't form from O₂ at 1000 K and 1 bar (−1.10 eV for O), so the growth that needs the least of that gas is taken, whether or not it is the best.", "The supercell's shape and volume were held, and the strain around this S reaches its images, so the formation energies may be too high or too low.", "The remaining notes are on the crystal's structure and ground state.", "Only estimates put some other structures of this formula higher, so one may still be lower. They rest partly on a stored DFT result in VASP's r²SCAN, shifted by a fit to the scale of our DFT code's r²SCAN, and partly on a structure that a learned potential relaxed, and DFT didn't."], "on_the_method": {"known_error": "This sort of defect wasn't checked systematically, but donors' levels deeper than 0.1 eV were 0.4 eV from measured ones on average, and anion vacancies' 0.6 eV; formation energies were 0.5 eV off for Schottky and Frenkel pairs, nearly all in halides, and a like calculation of neutral oxygen vacancies was 0.8 eV off."}}, "run_times": {"this_property": ["Our DFT code, r²SCAN single point (8 atoms, 90 k-points): 6 s on 4 vCPUs (AMD EPYC).", "Our DFT code, HSE06 single point with band energies (8 atoms, 147 k-points, bands at 3 k-points): 68 s on 16 vCPUs (AMD EPYC).", "Our DFT code, r²SCAN single point with band energies (8 atoms, 160 k-points, bands at 4 k-points): 8 s on 4 vCPUs (AMD EPYC).", "Our DFT code, r²SCAN DFPT Γ-point phonons, permittivity and Born charges with their ground state (8 atoms, 210 k-points, further k-points of its own for the field's response): 49 s on 16 vCPUs (AMD EPYC).", "pydefect, finite-size charge corrections, 12 runs: 2 to 3 s each on 4 vCPUs (AMD EPYC), summing to 28 s.", "Its runs, timed or not, include those on the perfect crystal, and any on an element, but not those behind its hull of competing phases."]}}